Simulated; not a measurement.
{"subject": "A step of wet etching: the Si–C bond of SiF₃–CH₂SiH₃, attacked in water by H₃PO₄, with 3 further water molecules", "context": "The cluster is a free molecule that stands for one site of SiC or SiCO, with no lattice to hold it. The etchant is met in hot phosphoric acid. Clusters and etchants are crossed systematically, so this needn't be a workable etch, and one step's rate isn't a film's etch rate.", "cluster_smiles": "F[Si:1](F)(F)[CH2:2][SiH3]", "etchant_smiles": "[OH:3]P(O)(O)=O", "numbered_atoms": "1 is the centre, 2 leaves it, and 3 or an atom like it attacks. Protons on N, O, S and halogens are free to move, so the names are of the starting forms.", "total_charge": 0, "method": {"search": "A learned potential (OrbMol-v2), with a correction for the solvent that we fitted to DFT, searched at random for the complexes, intermediates and saddles, with protons passing directly or by way of the other molecules. It kept only paths on which the named etchant breaks the named bond, though a water may bind the centre too, and which leave the cluster's other bonds whole. So an attack by another of the molecules, on another bond or on a capping group may be faster. Most of that search ran on a quicker network that we taught to copy the potential, which then refined the lowest. All structures are closed shells, so no path by way of radicals, or of the solid's own electrons and holes, was searched.", "structures_and_vibrations": "B3LYP-D4 in PySCF, in a C-PCM continuum of water with SMD's radii (but at least 2 Å for metals), then converged the lowest candidates, followed each saddle downhill to both its ends by relaxations in short steps, and gave the vibrations, by differences of its forces. Its basis is def2-SVP on H to F, and def2-TZVP on heavier atoms without the main groups' f functions, with diffuse functions on N, chalcogens and halogens. Every structure, vibration and energy here is from DFT or beyond. ", "energies": "Final energies are single points by PySCF, in the def2-TZVPD basis with density fitting, in SMD's continuum of water at 25 °C, with SMD18's radii for Br and I and at least 2 Å for each metal. Elements past Kr have def2's scalar-relativistic core potentials, and there is no other relativity, no spin–orbit coupling and no counterpoise correction. The second continuum is C-PCM, with 1.2 times the van der Waals radii (1.32 Å for H, and at least 2.4 Å for metals) and no surface tensions. The values in a vacuum are on the same structures. There most ions with two or more negative charges don't bind their last electrons, which only the basis holds in. CCSD(T) is a composite estimate of its basis limit in a vacuum, with ωB97M-V's solvation energy added: Hartree–Fock in quadruple zeta, MP2's correlation extrapolated from triple and quadruple zeta (both by PySCF), and Psi4's DLPNO-CCSD(T) less its local MP2 in triple zeta, with its normal cut-offs, but for a tight one on pairs and looser ones on triples. The bases are jun-cc-pV(n+d)Z for H, B to F and Al to Cl, cc-pwCVnZ for the d block, and aug-cc-pwCVnZ less its highest diffuse shell for the heavier p block, with core potentials from Cu on. The d block's outer cores and the heavier p block's d shells are correlated, and other cores are frozen. On 14 small reactions of ours, the local approximation was 0.014 eV (0.6% of their mean size) from canonical CCSD(T) on average, and at most 0.04 eV (3%), and bound every complex a little too weakly. ωB97M-V was repeated in def2-QZVPPD, as a check of the basis. Psi4 repeated ωB97M-V as a second code, with PCMSolver's IEF-PCM on the same spheres, in the median of five tilings. It began from PySCF's orbitals in a small basis, and took from PySCF SMD's surface tensions and any core potentials' integrals.", "charges_and_bond_orders": "Charges, Wiberg's bond orders (both in intrinsic atomic orbitals) and frontier levels are ωB97M-V's in SMD. Atoms are numbered by their lines in that point's own structure, and angles are in degrees.", "free_energies": "A free energy adds to each method's energy the zero-point and thermal terms of a rigid rotor and harmonic oscillator, with Grimme's free-rotor entropy for soft modes, at 1 mol/L. Each state is the lowest arrangement that was found for it, with no symmetry number or entropy of conformers, so values are for one bond. Changes of conformer and of hydrogen bonds, the moves of protons away from an intermediate's centre or within the reactants' and products' complexes, and a metal's uptake of water are all taken to be fast.", "barriers_and_rates": "The barrier is the largest rise in free energy along the path, from the separate reactants, their complex, or any intermediate that is reached before that rise's top. B3LYP-D4, with estimated thermal terms, judges which minima off the path are so reached. But where such a minimum seemed deep enough to raise the barrier, and its way in lay within about 30 kJ/mol of that top, ωB97M-V at 25 °C settles it for all methods. Every method's barrier is along the path that is lowest by ωB97M-V, which needn't be its own lowest. Rates are Eyring's, with no tunnelling or recrossing. The continuum is that of pure water at 25 °C at every temperature, which is a rough stand-in for a hot or concentrated bath, and its own entropy is counted in the energy. Bringing molecules together costs a gas's entropy here, so a barrier from the separate reactants probably grows too fast with temperature, by roughly 15 kJ/mol in 100 K, and these rates give no reliable activation energy."}, "known_errors": "These calculations missed their check against measurements, in every method. On 31 measured rates of molecules in water, ωB97M-V's barriers are 13 kJ/mol (17%) off on average, which is over a hundredfold in rate. It orders 49 of 53 clearly different pairs of molecules' rates rightly, but its differences are about as far off as the measured ones are large. Against 19 etch rates of Si, Ge and their compounds, each taken as one site's barrier, it's 27 kJ/mol (30%) off, and orders only 16 of 21 clear pairs rightly, so it doesn't predict selectivities. Its 22 activation energies are 30 kJ/mol (51%) too low on average. No molecule tested an oxidation, fluoride's attack on Si, or any bond of Si or Ge but Si–O, and nothing tested HfO₂, ZrO₂, a low-k film or any III–V compound but AlN. In our own tests, three new searches in place of the one, with an earlier and less thorough way of following them up, moved 102 barriers by 4 kJ/mol (6%) on average, 13 of them by over 10, and by at most 26. Converging and vibrating the structures again in a triple-zeta basis on every atom moved 21 smaller cases' barriers by 1.2 kJ/mol (1.4%) on average, and by at most 4. The forces leave out the grid's response. Adding it, on a finer grid, moved 34 structures' free energies by 0.3 kJ/mol on average (0.4% of a typical barrier), and by at most 3.", "separate_reactants": {"about": "The zero of every level is the cluster alone at 1 mol/L, and the etchant together with its waters at 1 mol/L, each in the continuum.", "cluster": {"centre": "Si2", "centre's_charge": 2.04, "centre's_neighbours": [{"atoms": "Si2–C5", "group": "CH₂(Si), which leaves", "length_ang": 1.812, "bond_order": 0.83, "charge": -1.17}, {"atoms": "Si2–F1", "group": "F", "length_ang": 1.598, "bond_order": 0.65, "charge": -0.57, "hydrogen_bonds_accepted": 0, "angle_from_the_leaving_atom": 113}, {"atoms": "Si2–F3", "group": "F", "length_ang": 1.598, "bond_order": 0.65, "charge": -0.57, "hydrogen_bonds_accepted": 0, "angle_from_the_leaving_atom": 113}, {"atoms": "Si2–F4", "group": "F", "length_ang": 1.598, "bond_order": 0.66, "charge": -0.57, "hydrogen_bonds_accepted": 0, "angle_from_the_leaving_atom": 114}], "highest_filled_eV": -11.621, "lowest_empty_eV": 0.844}, "etchant_with_its_waters": {"molecules": "H₃PO₄ + 3 H₂O", "highest_filled_eV": -11.023, "imaginary_modes_counted_as_real_per_cm": ["14i"]}}, "mechanism": "associative: the centre takes a new group, and the bond breaks afterwards", "lowest_path_found": [{"point": "the reactants' complex", "molecules": "Si₂CH₅F₃ + H₃PO₄ + 3 H₂O", "free_energy_at_25_C_kJ_per_mol": {"ωB97M-V": 31.2, "PBE0-D3(BJ)": 29.9, "r²SCAN-D4": 29.3, "LC-ωPBE-D3(BJ)": 31.5, "ωB97M-V in C-PCM": 40.7}, "energy_without_thermal_terms_by_ωB97M-V_kJ_per_mol": -29.0, "centre": "Si2", "centre's_charge": 2.02, "centre's_neighbours": [{"atoms": "Si2–C5", "group": "CH₂(Si), which leaves", "length_ang": 1.812, "bond_order": 0.83, "charge": -1.16}, {"atoms": "Si2–F1", "group": "F", "length_ang": 1.602, "bond_order": 0.65, "charge": -0.58, "hydrogen_bonds_accepted": 0, "angle_from_the_leaving_atom": 111}, {"atoms": "Si2–F3", "group": "F", "length_ang": 1.598, "bond_order": 0.65, "charge": -0.57, "hydrogen_bonds_accepted": 0, "angle_from_the_leaving_atom": 115}, {"atoms": "Si2–F4", "group": "F", "length_ang": 1.596, "bond_order": 0.66, "charge": -0.57, "hydrogen_bonds_accepted": 0, "angle_from_the_leaving_atom": 115}]}, {"point": "saddle 1", "what": "Between the two ends of its descents, Si2–O9 forms and Si2–O14 forms.", "unstable_mode_per_cm": "82i", "that_mode_mostly_changes": ["Si2–O9"], "free_energy_at_25_C_kJ_per_mol": {"ωB97M-V": 77.6, "PBE0-D3(BJ)": 86.8, "r²SCAN-D4": 77.3, "LC-ωPBE-D3(BJ)": 82.4, "ωB97M-V in C-PCM": 83.0}, "energy_without_thermal_terms_by_ωB97M-V_kJ_per_mol": 10.2, "centre": "Si2", "centre's_charge": 1.89, "centre's_neighbours": [{"atoms": "Si2–C5", "group": "CH₂(Si), which leaves", "length_ang": 1.874, "bond_order": 0.74, "charge": -1.13}, {"atoms": "Si2–F1", "group": "F", "length_ang": 1.658, "bond_order": 0.55, "charge": -0.61, "hydrogen_bonds_accepted": 0, "angle_from_the_leaving_atom": 103}, {"atoms": "Si2–F3", "group": "F", "length_ang": 1.656, "bond_order": 0.57, "charge": -0.62, "hydrogen_bonds_accepted": 0, "angle_from_the_leaving_atom": 101}, {"atoms": "Si2–F4", "group": "F", "length_ang": 1.677, "bond_order": 0.53, "charge": -0.59, "hydrogen_bonds_accepted": 1, "angle_from_the_leaving_atom": 100}, {"atoms": "Si2–O9", "group": "O(P)", "length_ang": 2.344, "bond_order": 0.21, "charge": -0.99, "hydrogen_bonds_accepted": 0, "angle_from_the_leaving_atom": 178}, {"atoms": "Si2–O14", "group": "OH₂", "length_ang": 1.943, "bond_order": 0.37, "charge": -0.67, "hydrogen_bonds_accepted": 1, "angle_from_the_leaving_atom": 96}], "other_imaginary_modes_counted_as_real_per_cm": ["7i"]}, {"point": "intermediate 1", "what": "an adduct", "molecules": "Si₂CH₁₀PO₅F₃ + 2 H₂O", "free_energy_at_25_C_kJ_per_mol": {"ωB97M-V": 53.4, "PBE0-D3(BJ)": 62.6, "r²SCAN-D4": 53.8, "LC-ωPBE-D3(BJ)": 55.6, "ωB97M-V in C-PCM": 52.6}, "energy_without_thermal_terms_by_ωB97M-V_kJ_per_mol": -19.1, "centre": "Si2", "centre's_charge": 1.86, "centre's_neighbours": [{"atoms": "Si2–C5", "group": "CH₂(Si), which leaves", "length_ang": 1.899, "bond_order": 0.72, "charge": -1.11}, {"atoms": "Si2–F1", "group": "F", "length_ang": 1.739, "bond_order": 0.48, "charge": -0.6, "hydrogen_bonds_accepted": 1, "angle_from_the_leaving_atom": 175}, {"atoms": "Si2–F3", "group": "F", "length_ang": 1.683, "bond_order": 0.53, "charge": -0.64, "hydrogen_bonds_accepted": 0, "angle_from_the_leaving_atom": 95}, {"atoms": "Si2–F4", "group": "F", "length_ang": 1.706, "bond_order": 0.51, "charge": -0.61, "hydrogen_bonds_accepted": 1, "angle_from_the_leaving_atom": 95}, {"atoms": "Si2–O11", "group": "O(P)", "length_ang": 1.845, "bond_order": 0.44, "charge": -0.96, "hydrogen_bonds_accepted": 0, "angle_from_the_leaving_atom": 90}, {"atoms": "Si2–O14", "group": "OH₂", "length_ang": 1.986, "bond_order": 0.34, "charge": -0.68, "hydrogen_bonds_accepted": 0, "angle_from_the_leaving_atom": 93}]}, {"point": "saddle 2", "what": "Between the two ends of its descents, Si2–C5 breaks and H21 moves from O9 to C5.", "unstable_mode_per_cm": "1223i", "that_mode_mostly_changes": ["O9–H21", "C5–H21"], "free_energy_at_25_C_kJ_per_mol": {"ωB97M-V": 149.5, "PBE0-D3(BJ)": 148.6, "r²SCAN-D4": 133.7, "LC-ωPBE-D3(BJ)": 147.0, "ωB97M-V in C-PCM": 150.7}, "energy_without_thermal_terms_by_ωB97M-V_kJ_per_mol": 85.4, "centre": "Si2", "centre's_charge": 1.9, "centre's_neighbours": [{"atoms": "Si2–C5", "group": "CH₂(Si), which leaves", "length_ang": 2.038, "bond_order": 0.51, "charge": -1.11}, {"atoms": "Si2–F1", "group": "F", "length_ang": 1.697, "bond_order": 0.5, "charge": -0.61, "hydrogen_bonds_accepted": 1, "angle_from_the_leaving_atom": 92}, {"atoms": "Si2–F3", "group": "F", "length_ang": 1.671, "bond_order": 0.54, "charge": -0.63, "hydrogen_bonds_accepted": 0, "angle_from_the_leaving_atom": 91}, {"atoms": "Si2–F4", "group": "F", "length_ang": 1.699, "bond_order": 0.51, "charge": -0.61, "hydrogen_bonds_accepted": 1, "angle_from_the_leaving_atom": 92}, {"atoms": "Si2–O11", "group": "O(P)", "length_ang": 1.777, "bond_order": 0.52, "charge": -0.97, "hydrogen_bonds_accepted": 0, "angle_from_the_leaving_atom": 103}, {"atoms": "Si2–O14", "group": "OH₂", "length_ang": 1.949, "bond_order": 0.37, "charge": -0.66, "hydrogen_bonds_accepted": 0, "angle_from_the_leaving_atom": 175}], "other_changing_bonds": [{"atoms": "C5–H21", "length_ang": 1.401, "bond_order": 0.37}, {"atoms": "O9–H21", "length_ang": 1.227, "bond_order": 0.4}]}, {"point": "the products' complex", "molecules": "SiH₄PO₅F₃ + SiCH₆ + 2 H₂O", "free_energy_at_25_C_kJ_per_mol": {"ωB97M-V": -58.9, "PBE0-D3(BJ)": -52.6, "r²SCAN-D4": -64.2, "LC-ωPBE-D3(BJ)": -58.2, "ωB97M-V in C-PCM": -59.5}, "energy_without_thermal_terms_by_ωB97M-V_kJ_per_mol": -113.8, "centre": "Si2", "centre's_charge": 2.03, "centre's_neighbours": [{"atoms": "Si2–C5", "group": "CH₃(Si), which leaves", "length_ang": 5.179, "bond_order": 0, "charge": -0.88}, {"atoms": "Si2–F1", "group": "F", "length_ang": 1.637, "bond_order": 0.58, "charge": -0.58, "hydrogen_bonds_accepted": 1}, {"atoms": "Si2–F3", "group": "F", "length_ang": 1.622, "bond_order": 0.61, "charge": -0.59, "hydrogen_bonds_accepted": 0}, {"atoms": "Si2–F4", "group": "F", "length_ang": 1.676, "bond_order": 0.55, "charge": -0.63, "hydrogen_bonds_accepted": 0}, {"atoms": "Si2–O11", "group": "O(P)", "length_ang": 1.8, "bond_order": 0.48, "charge": -0.97, "hydrogen_bonds_accepted": 0}, {"atoms": "Si2–O14", "group": "OH", "length_ang": 1.663, "bond_order": 0.71, "charge": -0.88, "hydrogen_bonds_accepted": 1}]}], "barrier": {"at_25_C_kJ_per_mol": {"ωB97M-V": 149.5, "PBE0-D3(BJ)": 148.6, "r²SCAN-D4": 133.7, "LC-ωPBE-D3(BJ)": 147.0, "ωB97M-V in C-PCM": 150.7}, "range_over_the_methods_kJ_per_mol": 17.0, "that_range_as_percent_of_ωB97M-V's_barrier": 11, "by_ωB97M-V_it_runs": "from the separate reactants to saddle 2", "its_parts_by_ωB97M-V_kJ_per_mol": {"energy_in_a_vacuum": 7.2, "the_continuum": 78.1, "zero_point_energy": 1.2, "thermal_enthalpy": -4.7, "minus_T_times_entropy": 67.6}, "the_same_rise_by_the_structures'_B3LYP-D4_kJ_per_mol": 167.1, "the_same_rise_in_repeats_kJ_per_mol": {"ωB97M-V/def2-QZVPPD": 155.1, "ωB97M-V by Psi4": 149.4}}, "rates": [{"celsius": 25, "barrier_by_ωB97M-V_kJ_per_mol": 149.5, "log10_of_the_rate_per_second_with_1_mol_per_L_of_etchant": {"ωB97M-V": -13.4, "PBE0-D3(BJ)": -13.2, "r²SCAN-D4": -10.6, "LC-ωPBE-D3(BJ)": -13.0, "ωB97M-V in C-PCM": -13.6}, "log10_of_the_dilute_rate_constant_from_the_separate_reactants_by_ωB97M-V_L_per_mol_s": -13.4}, {"celsius": 80, "barrier_by_ωB97M-V_kJ_per_mol": 161.5, "log10_of_the_rate_per_second_with_1_mol_per_L_of_etchant": {"ωB97M-V": -11.0, "PBE0-D3(BJ)": -10.9, "r²SCAN-D4": -8.7, "LC-ωPBE-D3(BJ)": -10.7, "ωB97M-V in C-PCM": -11.2}}, {"celsius": 160, "barrier_by_ωB97M-V_kJ_per_mol": 178.8, "log10_of_the_rate_per_second_with_1_mol_per_L_of_etchant": {"ωB97M-V": -8.6, "PBE0-D3(BJ)": -8.5, "r²SCAN-D4": -6.7, "LC-ωPBE-D3(BJ)": -8.3, "ωB97M-V in C-PCM": -8.8}}], "another_path": {"mechanism": "associative: the centre takes a new group, and the bond breaks afterwards", "points": ["the reactants' complex", {"point": "saddle 3", "what": "Between the two ends of its descents, Si2–O7 forms.", "unstable_mode_per_cm": "129i", "that_mode_mostly_changes": ["Si2–O7"], "free_energy_at_25_C_kJ_per_mol": {"ωB97M-V": 34.9, "PBE0-D3(BJ)": 37.9, "r²SCAN-D4": 33.4, "LC-ωPBE-D3(BJ)": 36.9, "ωB97M-V in C-PCM": 34.3}, "energy_without_thermal_terms_by_ωB97M-V_kJ_per_mol": -28.8, "centre": "Si2", "centre's_charge": 1.96, "centre's_neighbours": [{"atoms": "Si2–C5", "group": "CH₂(Si), which leaves", "length_ang": 1.836, "bond_order": 0.81, "charge": -1.14}, {"atoms": "Si2–F1", "group": "F", "length_ang": 1.613, "bond_order": 0.63, "charge": -0.58, "hydrogen_bonds_accepted": 0, "angle_from_the_leaving_atom": 121}, {"atoms": "Si2–F3", "group": "F", "length_ang": 1.616, "bond_order": 0.63, "charge": -0.58, "hydrogen_bonds_accepted": 0, "angle_from_the_leaving_atom": 121}, {"atoms": "Si2–F4", "group": "F", "length_ang": 1.645, "bond_order": 0.58, "charge": -0.61, "hydrogen_bonds_accepted": 0, "angle_from_the_leaving_atom": 102}, {"atoms": "Si2–O7", "group": "O(P)", "length_ang": 2.223, "bond_order": 0.23, "charge": -0.98, "hydrogen_bonds_accepted": 1, "angle_from_the_leaving_atom": 84}]}, {"point": "intermediate 2", "what": "an adduct", "molecules": "Si₂CH₈PO₄F₃ + 3 H₂O", "free_energy_at_25_C_kJ_per_mol": {"ωB97M-V": 29.3, "PBE0-D3(BJ)": 28.8, "r²SCAN-D4": 24.9, "LC-ωPBE-D3(BJ)": 27.0, "ωB97M-V in C-PCM": 28.0}, "energy_without_thermal_terms_by_ωB97M-V_kJ_per_mol": -33.3, "centre": "Si2", "centre's_charge": 1.93, "centre's_neighbours": [{"atoms": "Si2–C5", "group": "CH₂(Si), which leaves", "length_ang": 1.854, "bond_order": 0.78, "charge": -1.14}, {"atoms": "Si2–F1", "group": "F", "length_ang": 1.649, "bond_order": 0.58, "charge": -0.58, "hydrogen_bonds_accepted": 1, "angle_from_the_leaving_atom": 121}, {"atoms": "Si2–F3", "group": "F", "length_ang": 1.638, "bond_order": 0.61, "charge": -0.59, "hydrogen_bonds_accepted": 0, "angle_from_the_leaving_atom": 122}, {"atoms": "Si2–F4", "group": "F", "length_ang": 1.685, "bond_order": 0.54, "charge": -0.64, "hydrogen_bonds_accepted": 0, "angle_from_the_leaving_atom": 97}, {"atoms": "Si2–O7", "group": "O(P)", "length_ang": 1.868, "bond_order": 0.42, "charge": -0.97, "hydrogen_bonds_accepted": 0, "angle_from_the_leaving_atom": 90}]}, {"point": "saddle 4", "what": "Between the two ends of its descents, Si2–C5 breaks and H20 moves from O7 to C5.", "unstable_mode_per_cm": "1149i", "that_mode_mostly_changes": ["O7–H20", "C5–H20"], "free_energy_at_25_C_kJ_per_mol": {"ωB97M-V": 160.0, "PBE0-D3(BJ)": 147.9, "r²SCAN-D4": 138.1, "LC-ωPBE-D3(BJ)": 152.5, "ωB97M-V in C-PCM": 166.1}, "energy_without_thermal_terms_by_ωB97M-V_kJ_per_mol": 99.8, "centre": "Si2", "centre's_charge": 1.98, "centre's_neighbours": [{"atoms": "Si2–C5", "group": "CH₃(Si), which leaves", "length_ang": 1.973, "bond_order": 0.53, "charge": -1.09}, {"atoms": "Si2–F1", "group": "F", "length_ang": 1.627, "bond_order": 0.64, "charge": -0.58, "hydrogen_bonds_accepted": 0, "angle_from_the_leaving_atom": 126}, {"atoms": "Si2–F3", "group": "F", "length_ang": 1.691, "bond_order": 0.51, "charge": -0.6, "hydrogen_bonds_accepted": 1, "angle_from_the_leaving_atom": 89}, {"atoms": "Si2–F4", "group": "F", "length_ang": 1.688, "bond_order": 0.52, "charge": -0.63, "hydrogen_bonds_accepted": 0, "angle_from_the_leaving_atom": 88}, {"atoms": "Si2–O11", "group": "O(P)", "length_ang": 1.685, "bond_order": 0.64, "charge": -0.97, "hydrogen_bonds_accepted": 0, "angle_from_the_leaving_atom": 116}], "other_changing_bonds": [{"atoms": "C5–H20", "length_ang": 1.325, "bond_order": 0.46}, {"atoms": "O7–H20", "length_ang": 1.331, "bond_order": 0.31}]}, "the products' complex"], "barrier_at_25_C_kJ_per_mol": {"ωB97M-V": 160.0, "PBE0-D3(BJ)": 147.9, "r²SCAN-D4": 138.1, "LC-ωPBE-D3(BJ)": 152.5, "ωB97M-V in C-PCM": 166.1}}, "net_reaction": {"about": "That bond's reaction with the neutral reagent, between separate molecules in the continuum with no explicit water, each at 1 mol/L but for water, which is pure. Against eight measured equilibria, ωB97M-V's net reactions are 28 kJ/mol (109%) too favourable for the four in which HF replaces a borate's OH, and 6 (47%) off on average for the rest.", "smiles": "F[Si](F)(F)C[SiH3] + O=P(O)(O)O >> C[SiH3] + O=P(O)(O)O[Si](F)(F)F", "free_energy_at_25_C_kJ_per_mol": {"ωB97M-V": -57.2, "PBE0-D3(BJ)": -52.3, "r²SCAN-D4": -61.7, "LC-ωPBE-D3(BJ)": -52.1, "CCSD(T)": -61.6, "ωB97M-V in C-PCM": -63.7}, "energy_without_thermal_terms_by_ωB97M-V_kJ_per_mol": -59.3}, "starts_in_the_search": 8298, "series": ["Si–CH₂SiH₃, with OH or F on the centre, in which what changes is the number of F groups on the centre", "SiF₃ bound to a bridging C, in which what changes is the group that leaves", "SiF–CH₂SiH₃, with F or CH₂SiH₃ on the centre, in which what changes is the number of CH₂SiH₃ groups on the centre", "SiF₃ bound to SiH₃ through a bridge, in which what changes is the bridge", "SiF₃–CH₂SiH₃ with each etchant"], "structures_ang": {"the separate cluster": ["F 0.192 -0.428 2.384", "Si 0.651 -1.024 0.973", "F -0.305 -2.278 0.713", "F 2.100 -1.648 1.229", "C 0.609 0.200 -0.362", "Si -1.062 0.958 -0.806", "H 1.299 1.018 -0.084", "H 1.024 -0.279 -1.268", "H -1.998 -0.102 -1.254", "H -1.639 1.645 0.375", "H -0.871 1.939 -1.900"], "the reactants' complex": ["F -1.122 -4.439 0.569", "Si -0.359 -3.030 0.580", "F 0.579 -3.081 -0.712", "F 0.611 -3.117 1.846", "C -1.528 -1.646 0.608", "Si -2.657 -1.415 -0.884", "O 2.745 1.689 1.092", "P 1.830 0.525 1.619", "O 1.710 -0.546 0.466", "O 0.392 1.128 1.862", "O 2.372 -0.097 2.843", "O 1.629 3.511 -0.377", "O -0.676 2.000 -0.377", "O 0.765 0.233 -1.886", "H -0.956 -0.717 0.749", "H -2.164 -1.774 1.503", "H -1.850 -1.250 -2.118", "H -3.485 -0.202 -0.679", "H -3.546 -2.591 -1.047", "H 2.312 2.411 0.515", "H 0.373 -0.493 -2.397", "H -0.088 1.472 1.044", "H 1.590 4.369 0.075", "H 0.699 3.196 -0.426", "H -0.343 1.357 -1.046", "H -1.631 2.086 -0.514", "H 1.410 0.652 -2.479", "H 1.388 -0.231 -0.430"], "saddle 1": ["F 0.975 1.253 0.724", "Si 0.157 0.780 -0.638", "F -0.429 2.301 -0.935", "F -1.089 0.043 -1.487", "C 1.524 0.666 -1.914", "Si 3.147 1.478 -1.479", "O -1.447 -1.388 2.087", "P -2.306 -0.089 1.811", "O -1.571 0.866 0.943", "O -2.704 0.453 3.239", "O -3.708 -0.513 1.286", "O 2.663 -1.547 1.163", "O -3.748 -0.633 -1.270", "O 0.399 -1.000 0.103", "H 1.730 -0.389 -2.165", "H 1.156 1.136 -2.843", "H 2.967 2.905 -1.098", "H 4.090 1.444 -2.631", "H 3.824 0.788 -0.347", "H -3.889 -1.530 -1.614", "H 1.316 -1.193 0.530", "H -1.958 0.729 3.801", "H 3.336 -0.896 0.903", "H 2.622 -1.491 2.132", "H -3.771 -0.598 0.262", "H -2.813 -0.420 -1.470", "H 0.224 -1.710 -0.539", "H -0.696 -1.447 1.447"], "intermediate 1": ["F 1.412 0.933 1.609", "Si 0.659 1.269 0.078", "F 0.763 2.904 0.464", "F 2.203 1.158 -0.640", "C -0.265 1.532 -1.560", "Si -2.125 1.527 -1.591", "O 1.529 -1.609 1.904", "P 0.772 -1.869 0.552", "O -0.459 -2.770 0.841", "O 1.659 -2.715 -0.385", "O 0.371 -0.547 -0.063", "O -2.148 -1.104 1.941", "O 3.289 -1.188 -1.585", "O -1.015 1.262 1.147", "H 0.070 0.756 -2.269", "H 0.065 2.496 -1.985", "H -2.718 2.674 -0.852", "H -2.626 1.632 -2.994", "H -2.705 0.274 -1.036", "H 3.205 -1.240 -2.550", "H -1.194 -2.253 1.309", "H 2.362 -2.148 -0.909", "H -2.244 -1.183 2.905", "H -3.054 -1.139 1.588", "H 1.638 -0.630 2.051", "H 2.958 -0.296 -1.339", "H -1.011 1.871 1.903", "H -1.393 0.400 1.465"], "saddle 2": ["F -0.801 1.612 1.310", "Si 0.501 1.307 0.265", "F 0.650 2.935 -0.077", "F 1.880 0.962 -0.664", "C -0.746 1.040 -1.325", "Si -2.287 0.339 -2.205", "O -0.776 -2.366 1.498", "P 0.201 -1.717 0.479", "O -0.411 -1.533 -0.909", "O 1.421 -2.674 0.463", "O 0.599 -0.319 0.974", "O -2.390 -0.506 2.260", "O 3.333 -1.427 -0.714", "O 1.682 1.725 1.758", "H -0.131 1.410 -2.159", "H -1.338 1.888 -0.938", "H -2.921 1.459 -2.941", "H -1.930 -0.725 -3.171", "H -3.239 -0.188 -1.200", "H 3.483 -1.702 -1.632", "H -0.579 -0.328 -1.072", "H 2.227 -2.270 -0.034", "H -1.896 0.302 2.009", "H -2.498 -0.452 3.223", "H -1.471 -1.693 1.849", "H 2.941 -0.530 -0.773", "H 2.295 2.468 1.617", "H 2.201 0.982 2.111"], "the products' complex": ["F -2.511 -0.758 -0.374", "Si -1.472 -1.994 -0.103", "F -0.966 -2.188 1.426", "F -2.759 -3.038 0.149", "C 0.172 2.815 0.892", "Si -0.293 1.609 2.241", "O 0.375 0.547 -2.408", "P 0.922 -0.473 -1.390", "O 2.181 0.151 -0.760", "O 1.361 -1.769 -2.157", "O -0.114 -0.837 -0.336", "O -1.852 1.566 -1.840", "O 3.178 -0.923 1.300", "O -0.871 -2.903 -1.359", "H 1.114 3.331 1.140", "H -0.617 3.575 0.769", "H -1.577 0.926 1.942", "H -0.459 2.324 3.537", "H 0.754 0.573 2.438", "H 2.591 -0.731 2.050", "H 2.589 -0.322 0.070", "H 0.630 -2.446 -2.099", "H -2.237 0.893 -1.246", "H -1.750 2.361 -1.292", "H 0.305 2.299 -0.070", "H 3.204 -1.892 1.242", "H -1.364 -3.706 -1.587", "H -0.536 1.012 -2.174"], "saddle 3": ["F 0.218 1.440 2.020", "Si -0.517 0.045 2.360", "F -2.104 0.091 2.061", "F -0.645 0.312 3.979", "C 0.401 -1.545 2.305", "Si 1.883 -1.666 1.148", "O -0.425 -0.085 0.143", "P -1.356 -0.614 -0.910", "O -2.198 -1.871 -0.466", "O -2.415 0.444 -1.347", "O -0.598 -1.176 -2.141", "O 1.046 1.986 -0.989", "O 1.587 -0.035 -2.743", "O -1.481 2.804 -1.683", "H -0.317 -2.321 1.986", "H 0.711 -1.800 3.330", "H 1.518 -2.271 -0.153", "H 2.906 -2.544 1.780", "H 2.521 -0.348 0.908", "H -1.836 3.445 -1.048", "H -2.888 -1.705 0.200", "H -2.069 1.410 -1.465", "H 1.694 2.502 -0.487", "H 0.661 1.336 -0.360", "H 2.353 -0.553 -2.449", "H 0.312 -0.735 -2.382", "H 1.566 0.761 -2.156", "H -0.529 2.690 -1.440"], "intermediate 2": ["F 0.477 1.410 1.582", "Si -0.427 0.093 1.994", "F -2.055 0.260 1.911", "F -0.441 0.611 3.598", "C 0.375 -1.551 2.297", "Si 1.849 -1.963 1.208", "O -0.459 -0.249 0.158", "P -1.389 -0.713 -0.940", "O -2.186 -2.020 -0.581", "O -2.460 0.351 -1.283", "O -0.569 -1.140 -2.172", "O 1.033 2.257 -1.019", "O 1.597 0.054 -2.503", "O -1.618 2.714 -1.504", "H -0.386 -2.327 2.094", "H 0.660 -1.648 3.355", "H 1.427 -2.545 -0.090", "H 2.717 -2.961 1.889", "H 2.684 -0.765 0.929", "H -1.954 3.285 -0.795", "H -2.908 -1.914 0.065", "H -2.132 1.344 -1.359", "H 1.648 3.006 -1.019", "H 0.962 1.969 -0.087", "H 2.331 -0.434 -2.096", "H 0.364 -0.658 -2.313", "H 1.495 0.883 -1.967", "H -0.640 2.650 -1.351"], "saddle 4": ["F -3.320 0.210 -1.564", "Si -1.931 0.225 -0.717", "F -1.295 -0.907 -1.800", "F -2.645 1.257 0.412", "C -1.472 -0.984 0.774", "Si -1.279 -1.059 2.691", "O 0.356 0.922 1.021", "P 0.310 1.946 -0.124", "O 1.595 2.244 -0.815", "O -0.262 3.328 0.409", "O -0.762 1.365 -1.135", "O 2.874 0.109 -1.462", "O 2.581 -0.778 0.928", "O 1.215 -1.202 -2.905", "H -2.567 -1.164 0.845", "H -0.991 -1.883 0.371", "H 0.154 -1.189 3.023", "H -1.856 0.168 3.280", "H -2.020 -2.255 3.148", "H -0.603 0.006 0.915", "H 2.228 -0.414 -2.071", "H -1.120 3.264 0.867", "H 1.173 -0.883 -3.821", "H 2.421 1.009 -1.284", "H 2.842 -0.349 -0.544", "H 1.787 -0.221 1.101", "H 2.271 -1.695 0.998", "H 0.315 -1.069 -2.541"]}, "run_times": ["search by a learned potential (OrbMol-v2) plus a model of solvation (28 atoms): 684 s on 32 vCPUs (AMD EPYC).", "convergence of saddles, with the descents to their ends, by B3LYP-D4 in C-PCM water, in PySCF, 4 runs (28 atoms): 615 to 1,315 s each on 16 vCPUs (AMD EPYC).", "relaxation of the lowest candidates by B3LYP-D4 in C-PCM water, in PySCF, 6 runs (28 atoms): 50 to 771 s each on 16 vCPUs (AMD EPYC, Intel Xeon).", "vibrations by B3LYP-D4 in C-PCM water, in PySCF, 10 runs (28 atoms): 557 to 871 s each on 32 vCPUs (AMD EPYC).", "def2-TZVPD single points in PySCF, in four functionals in SMD water, and in ωB97M-V also in C-PCM and a vacuum, 10 runs (28 atoms): 660 to 1,054 s each on 8 vCPUs (AMD EPYC, Intel Xeon).", "search by a learned potential (OrbMol-v2) plus a model of solvation, 3 runs (11 to 17 atoms): 21 to 428 s each on 16 vCPUs (AMD EPYC, Intel Xeon).", "relaxation of the lowest candidates by B3LYP-D4 in C-PCM water, in PySCF, 5 runs (8 to 17 atoms): 22 to 437 s each on 4 vCPUs (AMD EPYC, Intel Xeon).", "vibrations by B3LYP-D4 in C-PCM water, in PySCF, 3 runs (8 to 11 atoms): 47 to 190 s each on 4 vCPUs (AMD EPYC, Intel Xeon).", "vibrations by B3LYP-D4 in C-PCM water, in PySCF, 2 runs (11 to 17 atoms): 85 to 212 s each on 16 vCPUs (AMD EPYC).", "search by a learned potential (OrbMol-v2) plus a model of solvation, 2 runs (8 atoms): 21 to 161 s each on 4 vCPUs (AMD EPYC, Intel Xeon).", "ωB97M-V/def2-QZVPPD single point in SMD water, in PySCF, 8 runs (28 atoms): 391 to 456 s each on 16 vCPUs (AMD EPYC, Intel Xeon).", "def2-TZVPD single points in PySCF, in four functionals in SMD water, and in ωB97M-V also in C-PCM and a vacuum, 5 runs (8 to 17 atoms): 48 to 200 s each on 4 vCPUs (AMD EPYC).", "ωB97M-V/def2-QZVPPD single point in SMD water, in PySCF (11 atoms): 72 s on 4 vCPUs (AMD EPYC).", "ωB97M-V/def2-QZVPPD single point in SMD water, in PySCF (17 atoms): 112 s on 8 vCPUs (AMD EPYC)."]}